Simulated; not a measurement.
{"formula": "Ag3Au2Sn", "space_group": "Fddd", "property": "relaxed structure and formation energy", "method": {"name": "r²SCAN", "program": "dft", "known_error": "On alloys and other crystals with few anions or none in our tests, it missed measured formation enthalpies by 0.05 eV per atom and volumes by 1.5% on average. Its competing phases and elements may have used any of our builds. Put on one zero, their energies agreed within 0.13 meV per atom in nine of ten, but about one magnetic run in fifty ended in another state."}, "notes": ["A learned potential took the relaxation's first steps, and DFT finished it. No distortion of lower symmetry was looked for, except any that an order of spins or orbitals brings, so the crystal may be unstable against one.", "The values with spin–orbit coupling rest on a further run, with no atom moved. All the others leave it out.", "The hull is built from a list of measured and predicted phases of these elements, in the same method. Most of those were relaxed by a learned potential and then loosely by DFT, which in a few left the potential's cell as it was.", "In our tests the cohesive energies of 22 transition metals missed by 0.4 eV per atom on average, and a compound carries its elements' errors in proportion.", "The states at the Fermi level are averaged over about 0.1 eV.", "A label such as Ag1 counts that element's sites, in the structure's order.", "The formation energy is relative to fcc Ag, fcc Au and grey Sn.", "Our list of phases has no other structure of this formula, so none was compared.", "r²SCAN puts grey tin, the reference for Sn, about 0.1 eV per atom too far below white tin, the metal (against the real difference in Mehl et al., arXiv:2010.07168). So a metal's formation energy can be about 0.1 eV too high for each Sn atom, as our fit to measured intermetallics also finds, with a wide scatter. That changes its energy above the hull only where elemental Sn is a competing phase."], "values": {"formation_energy_eV_per_atom": -0.034, "energy_above_hull_meV_per_atom": 49, "cohesive_energy_eV_per_atom": 3.15, "band_gap_eV": 0.0, "states_at_fermi_level_per_eV_per_atom": 0.26, "unenhanced_sommerfeld_coefficient_mJ_per_K2_per_mol_of_atoms": 0.62, "density_g_per_cm3": 12.66, "volume_Å3_per_atom": 18.29, "magnetic_order": "none", "formation_energy_with_spin_orbit_eV_per_atom": -0.03, "band_gap_with_spin_orbit_eV": 0.0, "states_at_fermi_level_with_spin_orbit_per_eV_per_atom": 0.27, "dimensions_of_bonding": 3, "is_polar": false, "nearest_neighbours_Å": {"Ag–Ag": 2.93, "Ag–Au": 2.93, "Au–Sn": 2.93}, "neighbours": {"Ag1": "6 Au (4 at 2.93 and 2 at 3.02 Å), 4 Ag at 2.94 Å and 2 Sn at 2.99 Å [cuboctahedron]", "Ag2": "4 Ag (2 at 2.93 and 2 at 2.94 Å), 5 Au (2 at 2.94, 2 at 2.99 and 1 at 3.02 Å) and 3 Sn (2 at 2.94 and 1 at 3.00 Å) [cuboctahedron]", "Au": "8 Ag at 2.93 to 3.02 Å, 2 Sn at 2.93 Å and 2 Au at 2.94 Å [cuboctahedron]", "Sn": "4 Au at 2.93 Å and 8 Ag (4 at 2.94, 2 at 2.99 and 2 at 3.00 Å) [cuboctahedron]"}, "lowest_mixture_of_other_formulas": [{"formula": "Ag3Au", "space_group": "Pm-3m", "share_of_atoms": 0.667, "formation_energy_eV_per_atom": -0.059, "structure_is_from": "the Materials Project"}, {"formula": "AuSn", "space_group": "P6_3/mmc", "share_of_atoms": 0.333, "formation_energy_eV_per_atom": -0.13, "structure_is_from": "the Materials Project"}], "energy_above_that_mixture_meV_per_atom": 49}, "structure": {"origin_choice": 2, "cell": {"a": 5.979, "b": 8.12, "c": 18.079}, "sites": [["Ag", "8a", 0.125, 0.125, 0.125], ["Ag", "16g", 0.125, 0.125, 0.4589], ["Au", "16g", 0.125, 0.125, 0.292], ["Sn", "8b", 0.125, 0.125, 0.625]], "relaxed_in": "r²SCAN", "before_relaxation": {"source": "a calculated one from the Alexandria database", "space_group": "Fddd", "origin_choice": 2, "cell": {"a": 6.156, "b": 7.995, "c": 18.396}, "sites": [["Ag", "8a", 0.125, 0.125, 0.125], ["Ag", "16g", 0.125, 0.125, 0.4584], ["Au", "16g", 0.125, 0.125, 0.2918], ["Sn", "8b", 0.125, 0.125, 0.625]]}}, "notes_on_the_results": {"notes": ["The relaxed crystal is itself among the listed phases, one from Alexandria.", "No lower state came from starting with parallel or opposed spins."]}, "run_times": {"relaxation_and_ground_state": ["The learned potential PET-MAD, first guess at the structure, which DFT may not use (12 atoms): 16 s on 4 vCPUs (Intel Xeon).", "r²SCAN single point, 10 runs: from 8 s (12 atoms, 200 k-points, light settings) to 64 s (24 atoms, 72 k-points, spin-polarised, light settings) on 4 vCPUs, summing to 4.2 min.", "r²SCAN single point (24 atoms, 100 k-points, spin-polarised, light settings): 4 s on one H100 GPU.", "r²SCAN single point, 2 runs (24 atoms, spin-polarised, light settings): 22 s (72 k-points) and 26 s (100 k-points) on 16 vCPUs (AMD EPYC).", "r²SCAN relaxation (12 atoms, 189 k-points, 6 steps): 37 s on 4 vCPUs (AMD EPYC 9R45).", "r²SCAN single point with band energies (12 atoms, 189 k-points, bands at 184 k-points): 53 s on 4 vCPUs (Intel Xeon 6975P-C).", "r²SCAN single point with density of states (12 atoms, 96 k-points, 768-point k-mesh for the density of states): 27 s on 4 vCPUs (Intel Xeon 6975P-C).", "r²SCAN+SOC single point with density of states (12 atoms, 96 k-points, 768-point k-mesh for the density of states): 32 s on 16 vCPUs (AMD EPYC).", "Together these used 47 vCPU-minutes and 4 s of an H100."]}}